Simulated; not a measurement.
{"property": "adsorption energy", "adsorbate": "OH", "adsorbate_name": "hydroxyl radical", "adsorbate_formula": "HO", "surface": "Cu(100), with half a layer of Cl in fourfold hollows (c(2×2))", "series": ["Adsorption of OHx on Cu(100), with half a layer of Cl in fourfold hollows (c(2×2)), changing the number of H", "Adsorption of the radicals CH3, NH2, OH and F on Cu(100), with half a layer of Cl in fourfold hollows (c(2×2)), changing the element"], "definition": "The energy of the slab with one adsorbate, less those of the relaxed clean slab and the free adsorbate, so that a negative one means binding. It has no zero-point, thermal or spin–orbit term.", "method": "Plane-wave PAW DFT, with a dipole correction and Gaussian smearing of 0.2 eV, extrapolated to none. r²SCAN+rVV10 relaxed the slabs at a cutoff of 570 eV with a shifted 2×2 mesh, and their energies are single points with a shifted 4×4 mesh. rev-vdW-DF2, vdW-DF2 and RPBE each relaxed the lowest structure and its references again, with no search of its own (so a looser form may be lower in it) and with the slab scaled to its own lattice, at 510 eV (570 for vdW-DF2). The free adsorbate is in a box, at Γ with 0.01 eV of smearing. The DFT code's cutoffs are the middle of a smooth edge, and its single points have its search for lower electronic states. The slab's runs have no spin, and that with the adsorbate was tested for a magnetic state.", "slab": "The slab was cut from the bulk crystal, with 4 atomic layers. The lowest 2 are held at the bulk's places. Its cell has 64 Cu and 8 Cl, and one adsorbate on one side, which is 0.99 per nm².", "search": "The learned potential PET-MAD with D3 and another learned potential proposed poses from 208 starts and 24 further moves. DFT took a few steps in 9 trials, and went on to relax 2. The search was for the whole molecule, and didn't look for its reactions, whose products may lie much lower. Starts were put in contact, so a barrier may lie between the gas and a structure here.", "known_errors": "This sort of face wasn't checked against measurements. On others r²SCAN+rVV10 mostly bound small adsorbates too strongly, with mean errors of 23% for atoms, radicals and CO on bare metals, 31% for other molecules there and 41% on bare conducting compounds. Against the RPA on its own structures, on Cu, Ru, Mo and TiN, r²SCAN+rVV10 bound molecules more strongly by 0.42 eV on average (44%, in 38 cases), and atoms and radicals by 0.45 eV (12%, in 17). rev-vdW-DF2 did so by 21% and 13%. In 70 random cases, two searches that were at least as thorough as this one differed by over 0.05 eV in five (by up to 1.2 eV, or about 50%), and in a sixth only one of them found a minimum with the molecule whole. So a lower structure is missed in a few per cent or more. In 25 cases, 1.3 to 2 times the area moved the energy by 0.02 eV on average (1%), and 0.19 at most. On ten metallic faces two more held layers moved CO's and O's energies by 0.06 eV on average (2%), and by 0.13 at most.", "adsorption_energy_eV": {"r²SCAN+rVV10": -2.37, "rev-vdW-DF2": -2.44, "vdW-DF2": -2.33, "RPBE": -1.82}, "agreement": "The 4 functionals agree on the sign. They span 0.62 eV, or 26% of r²SCAN+rVV10's value.", "in_r²SCAN+rVV10": {"geometry": {"about": "A bond here is a distance within 0.4 Å of the sum of two covalent radii, or 0.3 Å with H.", "binding": "Its O is bonded to 4 Cu of the surface.", "bonds_to_the_surface": {"adsorbate O to surface Cu (which had 2 Cl among its neighbours)": {"ang": [2.04, 2.04, 2.05, 2.05], "bond_index_ICOBI": [0.14, 0.14, 0.14, 0.14]}}, "height_of_its_lowest_O_over_the_outermost_Cl_ang": -0.82, "its_most_changed_bonds_free_and_adsorbed_ang": {"O–H": [[0.973, 0.969]]}, "largest_move_in_the_slab_but_for_H_ang": {"Cl": 0.36}, "shortest_distance_to_its_periodic_images_ang": 10.07}, "parts_of_the_energy_eV": {"straining_the_slab": 0.75, "straining_the_adsorbate": 0.01, "joining_the_two_in_those_shapes": -3.13}, "rVV10's_term_within_the_whole_eV": -0.16, "bader_charges_e": {"net_on_the_adsorbate's_atoms": -0.6, "at_its_closest_bonds_before_and_after": {"adsorbate O": [-0.56, -1.2], "surface Cu (which had 2 Cl among its neighbours)": [0.26, 0.34]}}, "dipole_of_the_free_adsorbate_debye": 1.64, "work_function_clean_and_covered_eV": [5.36, 5.49], "d_band_centre_of_the_clean_site_from_the_fermi_level_eV": {"Cu": -2.6}, "moments_muB": {"free_adsorbate": 1.0, "clean_slab": 0.0, "slab_with_the_adsorbate": 0.0, "of_which_on_the_adsorbate_by_hirshfeld": 0.0}, "vibrations": {"about": "Harmonic and unscaled. The slab is fixed but for atoms bonded to the adsorbate (unless 6.5 or more times as heavy as their partner), so some modes are partly the slab's. The zero-point change is with all of it fixed. The adsorbed list has only modes with over 12% of their kinetic energy on the adsorbate. Modes against the surface are rough, and those under 100 cm⁻¹ aren't listed.", "free_per_cm": [3716], "adsorbed_per_cm": [3688, 733, 733, 398, 377, 377, 173], "change_of_zero_point_energy_on_adsorption_eV": 0.16}, "other_relaxed_structures": [{"binding": "Its O is bonded to 2 Cu of the surface. Within the slab 2 Cu–Cl bonds opened and 2 Cu–Cl bonds formed.", "closest_bonds": ["adsorbate O to surface Cu (which had 2 Cl among its neighbours), 1.94 Å", "adsorbate O to surface Cu (which had 2 Cl among its neighbours), 1.94 Å"], "energy_from_the_same_zero_eV": -1.72}], "structure": {"about": "In Å, from the slab's nearest atom, with z along the outward normal.", "cell_ang": [[10.07, 0.0, 0.0], [0.0, 10.07, 0.0], [0.0, 0.0, 24.0]], "adsorbate": ["O 1.31 1.31 0.87", "H 1.31 1.31 1.84"], "nearest_atoms_of_the_slab": ["Cu 0.00 0.00 0.00", "Cu 2.62 0.00 0.00", "Cu 0.00 2.62 0.00", "Cu 2.62 2.62 0.00", "Cu 1.31 1.31 -1.87", "Cl 1.31 -1.55 1.75", "Cl -1.55 1.31 1.76", "Cl 4.17 1.31 1.76", "Cl 1.31 4.17 1.75", "Cu 1.31 -1.21 -1.79", "Cu -1.21 1.31 -1.79", "Cu 3.83 1.31 -1.79", "Cu 1.31 3.83 -1.79"]}}, "as_the_other_functionals_relaxed_it": {"rev-vdW-DF2": {"lattice_longer_by_percent": 1.3, "bond_from_its_O_to_Cu_ang": 2.07}, "vdW-DF2": {"lattice_longer_by_percent": 5.4, "bond_from_its_O_to_Cu_ang": 2.14}, "RPBE": {"lattice_longer_by_percent": 3.2, "bond_from_its_O_to_Cu_ang": 2.11}}, "orbital_levels_from_the_vacuum_eV": {"about": "An empty level within 1.2 eV of the vacuum is left out.", "r²SCAN+rVV10": {"free_adsorbate": {"highest_filled": -7.69, "lowest_empty": -5.34}}}, "runs_below": "They are those on the slab with its adsorbate, and any that ran out of memory. The references' had like inputs, and are left out with their warnings. The first steps were stopped after six on purpose, which the DFT code can call a failure.", "run_times": ["relaxations with a learned potential, and not DFT (74 atoms): 15 s on one shared H100.", "search for poses with the learned potential PET-MAD-S 1.6.0 and D3 (74 atoms): 449 s on 16 vCPUs (AMD EPYC).", "r²SCAN+rVV10 first steps from several poses in the DFT code, 3 runs (74 atoms): 420 to 3,304 s each on 8 vCPUs (Intel Xeon).", "r²SCAN+rVV10 relaxation (74 atoms): 315 s on 8 vCPUs (Intel Xeon).", "r²SCAN+rVV10 forces at displaced structures, for vibrations, in the DFT code (74 atoms): 1,820 s on 8 vCPUs (AMD EPYC).", "r²SCAN+rVV10 single point (74 atoms): 1,232 s on 32 vCPUs (Intel Xeon).", "r²SCAN+rVV10 single point (74 atoms): 1,265 s on 16 vCPUs (Intel Xeon).", "rev-vdW-DF2 relaxation (74 atoms): 121 s on 8 vCPUs (Intel Xeon).", "rev-vdW-DF2 single point (74 atoms): 122 s on 16 vCPUs (Intel Xeon).", "vdW-DF2 relaxation (74 atoms): 233 s on 8 vCPUs (Intel Xeon).", "vdW-DF2 single point (74 atoms): 151 s on 16 vCPUs (Intel Xeon).", "RPBE relaxation (74 atoms): 84 s on 8 vCPUs (AMD EPYC).", "RPBE single point (74 atoms): 109 s on 16 vCPUs (Intel Xeon)."]}